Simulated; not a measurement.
{"film": "amorphous In–Zn oxide (In:Zn = 2:1)", "defect": "one N in place of an O", "series": "N atoms in place of O in amorphous In–Zn oxide (In:Zn = 2:1), from site to site", "method": "Plane-wave PAW DFT in our DFT code, at the one k-point (¼, ¼, ¼) and at the film's own fixed lattice. r²SCAN found the structures, with the middle of a smooth cutoff at 330 eV in the searches and then at 540 eV. HSE06, DD-PBE0 and HISS are single points at those structures, at 510 eV. DD-PBE0 has 1/ε∞ = 0.246 of exact exchange, by the film's calculated ε∞, and HISS is a double range-separated hybrid. An even number of electrons was relaxed without spin, and then tested for a lower magnetic state in r²SCAN, but not in the hybrids. \"HSE06, relaxed\" is no single point, but has each structure converged again in HSE06. At each charge DFT relaxed starting structures about the site. Where a first round of those gave a form of the wanted sort, with an even number of electrons, a learned potential proposed more. The lowest form of that sort was taken, which needn't be the lowest in the cell. Where hops were searched, it then settled, step by step, into any lower minimum that it reaches with its charge kept, either over less than 0.2 eV or, if that minimum is no hop away, by a way no higher than its lowest hop. The film wasn't annealed about it. At −1 it's the ion N³⁻ at the chosen O's site, or within 2.5 Å of it. At 0 that N has one hole, and at +1 it's bonded to a neighbouring O, wherever the two then lie. A lone N with two holes, or one that is bonded to several O, wasn't searched. A single hole counts as trapped if two atoms have at least 0.45 of its spin in r²SCAN, by Hirshfeld's moments. r²SCAN tends to spread a hole, and to distort the film too little about it. It may find none where a hybrid would, and the hybrids' single points may bind one too weakly. That, or a missed form, would make the correlation energy U too low. A formation energy has the Fermi level at the same method's conduction edge, counts N from ½N₂ and O from ½O₂ at rest, and has Kumagai and Oba's correction for a charge's images. A level (q/q′) is the Fermi level at which those charges' lowest forms tie. Unless they say otherwise, levels are counted from the same method's conduction edge in the perfect cell, with its atoms at rest, so a positive one is in the band. The valence edge is that cell's highest filled level, and a level under it means that the holes would rather be in the band. Two charges' forms may lie at different places, and what is calculated from both then includes the energy of that move. The edges are from a 2×2×2 mesh through Γ. Electrons that spread over more than a quarter of the atoms are the band's, and give no value. Atoms' charges and spins, lengths and harmonic wavenumbers are r²SCAN's, the last with all but the defect's own atoms held. A free energy adds the ideal gases, those atoms' modes and an O₂'s spin states, less the chosen O's three modes for each O of the film that those atoms include or replace, and no other change in the film's vibrations or edges. To see whether the glass itself had relaxed, each of r²SCAN's forms was undone and relaxed, which can miss a gain. A form one hop away wasn't, and may include one. It's the end of a hop that was recorded, and others may end lower. In, Ga and Zn count as bonded to O, F or N within 2.65, 2.35 and 2.5 Å, and to Cl within 0.35 more. Two anions are bonded within 2.1 Å, or 2.3 with Cl. A metal's count of O leaves out an added O₂. Its bond to O is broken or made if it passes that length by 0.15 Å on both sides. Coordinates are in Å from the middle of the defect's anions, or from the O that has most of a lone hole, as are a form's distances to the chosen site and to other forms. The film's change leaves out any atom that is added or taken out, with its bonds.", "film's_making": "The film is modelled by 8 cubic, periodic and stoichiometric cells of 168 atoms, with no surface and no hydrogen of their own. A learned potential cooled each from a melt, at 30 K/ps from 1,900 to 700 K, at no pressure. Most compositions were cooled more slowly, but those like this one then tend to crystallise. r²SCAN relaxed the cells to zero pressure, though a cube keeps a shear stress of about 1 GPa, and aged them: it put a vacancy (neutral, and +2) or a proton at each O, or a hydride beside each metal atom, relaxed, undid that and relaxed again, and kept any form that was over 0.04 eV lower with no O–O or metal–metal bond. A wider search can still find lower ones. A sputtered or ALD film isn't made so, and its structure may differ.", "known_errors": "At 30 sites of ten such defects in three compositions, r²SCAN's search was repeated with up to twice the starts and other random shakes. Of their 55 forms, 51 kept their energy within 0.05 eV. The other four differed by 0.3 to 0.5 eV (20 to 35% of r²SCAN's mean gap), two each way, so a search can miss a lower form. In cells four times as large, relaxed again in r²SCAN at the lower cutoff and with no new search, 55 formation energies moved by 0.13 eV, and 39 levels by 0.12 (root mean squares; both about 9% of that gap). Those of charged added O, of two holes and of two trapped electrons moved by up to 0.5. At the same structures, 16 r²SCAN levels differed in VASP by 0.04 eV, and 47 formation energies by 0.08 (root mean squares; 3 and 6% of that gap). From each method's conduction edge, 27 two-electron levels of added O, and of N, F or Cl in an O's place, lay on average 0.60 eV higher in r²SCAN than in the RPA with G₀W₀'s edge, and 0.42 higher in HSE06 (20 and 14% of G₀W₀'s gap). DD-PBE0's and HISS's differed from the RPA's by 2 and 4% of it (root mean squares).", "lab_check": "No energy or level of this defect in an amorphous film was compared with a measurement, so those and their trends with composition are unchecked. In crystals, the enthalpies of making Zn₃N₂, GaN and InN from their metals' oxides and N₂, with O₂ given off, were compared with measured ones, at 298 K and with r²SCAN's harmonic modes. HSE06's were 8% too low (0.39 eV for each N; a root mean square), which misses our bar of 0.2 eV, DD-PBE0's 8%, r²SCAN's 6% and HISS's 3%. HSE06's changes between metals were off by 22% of the measured changes, within our bar of 50%. In crystalline ZnO, the (0/−1) level's depth under the conduction edge was compared with a measured optical threshold. HSE06's was 45% too shallow (0.95 eV), which misses our bar of 0.3 eV, r²SCAN's 72%, DD-PBE0's 30% and HISS's 27%, though a threshold can overstate a level's depth. There HSE06 puts most of the neutral form's hole on N, as is observed. The level's change between oxides is unchecked. HSE06's gap of amorphous InGaZnO₄ is 21% under measured ones, and DD-PBE0's and HISS's are 8 to 9% over.", "cell": {"atoms": "In48 Zn24 O96", "side_Å": 13.0, "film's_density_g/cm³": 6.48}, "site": "cell 2, site 93 (In4), an O that was chosen at random, apart from its cell's others", "that_O_in_the_perfect_film": {"its_metals_(and_how_many_O_each_has)": "In at 2.13 Å (6 O), In at 2.17 Å (5 O), In at 2.18 Å (5 O), In at 2.24 Å (5 O)", "Bader_charge_e": -1.29, "electron's_potential_energy_over_the_mean_at_O_eV": 0.03, "atoms_within_3.5_Å_of_it_xyz": "O 0.00 0.00 0.00; In -1.60 -0.60 1.28; In 1.53 1.05 1.13; In -0.21 1.48 -1.59; In 0.29 -2.09 -0.74; O 0.24 2.61 0.15; O -0.49 -2.39 1.16; O -2.05 0.51 -1.97; O 2.31 -1.81 -0.78; O 1.44 0.68 -2.61; O -0.33 0.05 3.09; O 2.42 -0.79 1.91; O -0.63 -1.78 -2.64; O -2.80 1.14 1.34; O 3.11 1.40 -0.11; O -3.27 -1.16 -0.40"}, "cell's_gap_eV": {"r²SCAN": 0.71, "HSE06": 1.81, "DD-PBE0": 2.46, "HISS": 2.69, "HSE06, relaxed": 1.94}, "calculated_static_permittivity_in_the_correction": 14.2, "charges": [{"charge": "+1", "starting_structures": "33", "it_is": "N bonded to an O", "bonds": ["O–N at 1.531 Å"], "its_anions": [{"atom": "O", "its_metals_(and_how_many_O_each_has)": "In at 2.23 Å (5 O), In at 2.33 Å (6 O), In at 2.51 Å (6 O)", "Bader_charge_e": -0.92}, {"atom": "N", "its_metals_(and_how_many_O_each_has)": "In at 2.18 Å (5 O), In at 2.19 Å (4 O), In at 2.31 Å (5 O)", "Bader_charge_e": -0.87}], "from_the_chosen_site_Å": 2.6, "film's_change": {"furthest_move": "In by 0.95 Å", "move_over_0.5_Å": "1 In and 2 O", "bonds_broken": "1 In–O", "bonds_made": "2 In–O"}, "atoms_within_3.5_Å_xyz": "O 0.03 -0.29 0.71; N -0.03 0.29 -0.71; In -1.56 -1.12 -1.41; In 2.01 0.83 -1.26; In 0.80 1.52 1.96; In 1.11 -2.49 0.21; In -1.72 -0.90 1.94; In -1.11 2.25 -1.28; O 2.52 1.31 0.80; O -0.60 2.87 0.67; O 2.70 -1.27 -0.64; O -0.30 -2.74 -1.41; O -2.82 0.60 -1.23; O -2.64 -1.83 0.30; O 0.63 1.97 -2.65", "its_own_atoms'_wavenumbers_cm⁻¹": [742, 605, 463, 401, 287, 256], "highest_filled_Kohn–Sham_level,_where_it's_over_the_valence_edge_and_lies_at_the_defect,_from_the_conduction_edge_eV": {"HSE06": -1.6, "DD-PBE0": -2.26, "HISS": -2.46, "HSE06, relaxed": -1.55}, "formation_energy_eV": {"r²SCAN": 4.69, "HSE06": 4.69, "DD-PBE0": 5.0, "HISS": 5.28, "HSE06, relaxed": 4.81}, "of_which_the_images'_correction_in_r²SCAN_eV": 0.1, "to_add_for_a_free_energy_eV": {"against": "1 bar of N₂ and 0.2 bar of O₂", "100 °C": -0.08}}, {"charge": "0", "starting_structures": "8, of which 1 shared their charge with a band, or had no bond to hold it", "its_anions": [{"atom": "N", "its_metals_(and_how_many_O_each_has)": "In at 2.12 Å (5 O), In at 2.15 Å (4 O), In at 2.24 Å (4 O), In at 2.24 Å (4 O)", "Bader_charge_e": -1.24, "spin": 0.56}], "atoms_with_at_least_0.1_of_the_hole's_spin": [{"atom": "N", "its_metals_(and_how_many_O_each_has)": "In at 2.12 Å (5 O), In at 2.15 Å (4 O), In at 2.24 Å (4 O), In at 2.24 Å (4 O)", "Bader_charge_e": -1.24, "spin": 0.56, "is_the_defect's_own_atom": true}, {"atom": "O", "its_metals_(and_how_many_O_each_has)": "In at 2.09 Å (4 O), In at 2.12 Å (6 O), In at 2.14 Å (5 O)", "Bader_charge_e": -1.18, "spin": 0.17, "from_the_first_Å": 2.63, "is_the_defect's_own_atom": false}], "from_the_chosen_site_Å": 0.09, "film's_change": {"furthest_move": "O by 0.70 Å", "move_over_0.5_Å": "1 O", "bonds_made": "1 In–O"}, "atoms_within_3.5_Å_xyz": "N 0.00 0.00 0.00; In -1.59 -0.58 1.28; In 1.61 0.98 1.03; In -0.21 1.44 -1.71; In 0.29 -2.04 -0.89; O 0.23 2.58 0.01; O -0.44 -2.37 1.04; O -2.06 0.48 -2.03; O 2.32 -1.78 -0.84; O -0.33 0.01 3.09; O 1.45 0.65 -2.72; O 2.46 -0.84 1.93; O -2.85 1.13 1.29; O -0.65 -1.79 -2.77; O 3.19 1.38 -0.20", "formation_energy_eV": {"r²SCAN": 4.81, "HSE06": 4.83, "DD-PBE0": 4.84, "HISS": 4.92, "HSE06, relaxed": 4.89}}, {"charge": "−1", "starting_structures": "24", "it_is": "a nitride ion", "its_anions": [{"atom": "N", "its_metals_(and_how_many_O_each_has)": "In at 2.10 Å (5 O), In at 2.12 Å (4 O), In at 2.13 Å (4 O), In at 2.16 Å (4 O)", "Bader_charge_e": -1.51}], "from_the_chosen_site_Å": 0.04, "film's_change": {"furthest_move": "O by 0.74 Å", "move_over_0.5_Å": "1 O", "bonds_made": "1 In–O"}, "atoms_within_3.5_Å_xyz": "N 0.00 0.00 0.00; In -1.51 -0.59 1.33; In 1.57 0.93 1.07; In -0.19 1.42 -1.57; In 0.31 -2.01 -0.72; O 0.31 2.68 0.10; O -0.48 -2.48 1.21; O -2.08 0.48 -1.98; O 2.36 -1.82 -0.75; O 1.50 0.69 -2.67; O -0.29 0.05 3.17; O -0.62 -1.78 -2.68; O 2.49 -0.85 2.01; O -2.81 1.13 1.37; O 3.21 1.37 -0.10", "its_own_atoms'_wavenumbers_cm⁻¹": [672, 549, 498], "highest_filled_Kohn–Sham_level,_where_it's_over_the_valence_edge_and_lies_at_the_defect,_from_the_conduction_edge_eV": {"r²SCAN": -0.21, "HSE06": -1.03, "DD-PBE0": -1.68, "HISS": -1.79, "HSE06, relaxed": -1.11}, "formation_energy_eV": {"r²SCAN": 4.74, "HSE06": 4.42, "DD-PBE0": 4.15, "HISS": 4.17, "HSE06, relaxed": 4.44}, "of_which_the_images'_correction_in_r²SCAN_eV": 0.11, "to_add_for_a_free_energy_eV": {"against": "1 bar of N₂ and 0.2 bar of O₂", "100 °C": -0.05}}], "between_the_charges'_forms_in_r²SCAN_Å": {"+1 and 0": 2.5, "+1 and −1": 2.6, "0 and −1": 0.1}, "levels_from_the_conduction_edge_eV": {"(+1/−1)": {"r²SCAN": 0.03, "HSE06": -0.13, "DD-PBE0": -0.42, "HISS": -0.55, "HSE06, relaxed": -0.18}, "(+1/0)": {"r²SCAN": 0.12, "HSE06": 0.13, "DD-PBE0": -0.16, "HISS": -0.36, "HSE06, relaxed": 0.09}, "(0/−1)": {"r²SCAN": -0.07, "HSE06": -0.4, "DD-PBE0": -0.69, "HISS": -0.74, "HSE06, relaxed": -0.45}}, "those_levels_over_the_valence_edge_eV": {"(+1/−1)": {"r²SCAN": 0.74, "HSE06": 1.68, "DD-PBE0": 2.04, "HISS": 2.14, "HSE06, relaxed": 1.76}, "(+1/0)": {"r²SCAN": 0.84, "HSE06": 1.95, "DD-PBE0": 2.31, "HISS": 2.33, "HSE06, relaxed": 2.03}, "(0/−1)": {"r²SCAN": 0.64, "HSE06": 1.41, "DD-PBE0": 1.77, "HISS": 1.95, "HSE06, relaxed": 1.49}}, "correlation_energy_U,_the_second_electron's_level_less_the_first's_eV": {"r²SCAN": -0.2, "HSE06": -0.53, "DD-PBE0": -0.53, "HISS": -0.38, "HSE06, relaxed": -0.54}, "stablest_of_these_charges_at_the_conduction_edge,_before_any_hop": {"r²SCAN": "+1", "HSE06": "−1", "DD-PBE0": "−1", "HISS": "−1", "HSE06, relaxed": "−1"}, "those_methods_agree_on_it": false, "formation_energy_of_this_site's_bare_vacancy,_before_any_settling_elsewhere,_by_charge_eV": {"+2": {"r²SCAN": 1.6, "HSE06": 1.65, "DD-PBE0": 2.23, "HISS": 2.57, "HSE06, relaxed": 1.81}}, "energy_of_filling_it_from_½N₂,_with_electrons_at_the_conduction_edge_eV": {"from charge +2 to −1": {"r²SCAN": 3.14, "HSE06": 2.78, "DD-PBE0": 1.92, "HISS": 1.61, "HSE06, relaxed": 2.64}}, "notes": ["At charge −1, in r²SCAN, the highest filled level lies over the conduction edge or within 0.3 eV of it, so in a larger cell the band may take its electrons.", "HSE06's relaxation of the perfect film moved an atom by 0.8 Å, so its formation energies may include a change of the film's own."], "note_on_the_runs": "A run of rough relaxations has up to four, with the time of all and the steps of the longest.", "run_times": ["rough r²SCAN relaxations of a search, in our DFT code, 28 runs (168 atoms): 47 to 1,664 s each on 4 vCPUs (AMD EPYC, Intel Xeon).", "relaxations with a learned potential, and not DFT, 2 runs (168 atoms): 8 to 11 s each on one shared H100.", "r²SCAN relaxation and single point, in our DFT code, 6 runs (168 atoms): 164 to 861 s each on 8 vCPUs (AMD EPYC, Intel Xeon).", "single points in HSE06, DD-PBE0, HISS, with the search for lower states, in our DFT code, 3 runs (168 atoms): 43 to 103 s each on one H100.", "HSE06 relaxation and single point, in our DFT code, 3 runs (168 atoms): 22 to 48 s each on one H100.", "r²SCAN force constants by finite differences, in our DFT code, 3 runs (168 atoms): 160 to 688 s each on 8 vCPUs (AMD EPYC, Intel Xeon).", "the molecule N₂ in each method, with its modes, in our DFT code (2 atoms): 221 s on 8 vCPUs (AMD EPYC 9755).", "the molecule O₂ in each method, in our DFT code (2 atoms): 246 s on 8 vCPUs (AMD EPYC).", "single points in HSE06, DD-PBE0, HISS, with the search for lower states, in our DFT code (168 atoms): 50 s on one H200.", "HSE06 relaxation and single point, in our DFT code (168 atoms): 26 s on one H200.", "single points in r²SCAN, HSE06, DD-PBE0, HISS, with the search for lower states, in our DFT code (168 atoms): 145 s on one H200.", "single points in HSE06, with the search for lower states, in our DFT code (168 atoms): 40 s on one H200."]}